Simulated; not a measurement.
{"formula": "Ba3Ag8Zn3", "space_group": "Immm", "property": "optical response and colour of a metal", "method": {"name": "r²SCAN", "program": "dft", "known_error": "In our tests on 21 metals, its reflectance near 633 nm missed the measured one by 4 percentage points in the median, but by 19 to 28 in copper, TiN and AuAl₂, and in an earlier test by 38 in VN."}, "notes": ["The spectrum is that of independent particles, without local fields or spin–orbit coupling. The free electrons' damping isn't calculated, but taken as 0.1 eV. The transitions between bands are smeared by 0.1 eV, and their lifetimes, which would smooth peaks and dips, are left out.", "A reflectance is a flat surface's at normal incidence, and the colour is that of its mirror reflection in daylight. They and ε are means over polarisations. The film is free-standing and has that mean ε, and the sunlight is AM1.5G. The sphere is far smaller than the wavelength, and a value for a range is a mean over photon energy.", "r²SCAN puts the filled d bands of Ag too high, so any transitions from them begin too low, in a true metal by some tenths of an eV.", "The lowest plasmon is taken as the first energy at which ε₁ rises through zero with an ε₂ under 2, or under 5 if that zero is sharp. The strongest peak of energy loss can lie far higher."], "values": {"unscreened_plasma_energy_of_free_electrons_eV": 3.6, "least_unscreened_plasma_energy_over_polarisations_eV": 3.05, "polarisation_of_plasmon_and_onset": "along a", "lowest_plasmon_eV": 7.72, "interband_onset_eV": null, "reflectance_percent": {"450 nm": 64, "550 nm": 66, "633 nm": 67, "650 nm": 67}, "permittivity_at_633_nm": {"ε1": -11, "ε2": 15}, "interband_ε2": {"0.5 eV": 77, "0.75 eV": 55, "1 eV": 38, "1.25 eV": 29, "1.5 eV": 22, "2 eV": 14, "3 eV": 5.2, "5 eV": 3.7}, "plasmonic_quality_−ε1/ε2_at_633_nm": 0.76, "colour_CIELAB": {"L*": 85, "a*": 1, "b*": 2, "C*": 2}, "sunlight_absorbed_by_an_opaque_piece_percent": 32, "daylight_through_a_10_nm_film_percent": 33, "width_of_hyperbolic_range_eV": 0.0, "absorption_of_a_small_sphere_in_water_um2_per_um3": {"400 to 700 nm": 26, "700 to 1350 nm": 4.8}, "mean_interband_ε2_from_800_to_2500_nm": 42}, "structure": {"cell": {"a": 4.806, "b": 10.224, "c": 13.546}, "sites": [["Ba", "2a", 0, 0, 0], ["Ba", "4i", 0, 0, 0.306], ["Ag", "8l", 0, 0.2883, 0.1124], ["Ag", "8l", 0, 0.3466, 0.3257], ["Zn", "2d", 0.5, 0, 0.5], ["Zn", "4h", 0, 0.2283, 0.5]], "relaxed_in": "r²SCAN", "starting_structure": "a calculated one from the Alexandria database"}, "ground_state": {"method": "r²SCAN", "program": "dft", "energy_above_hull_meV_per_atom": 65, "magnetic_order": "none"}, "notes_on_the_results": {"notes": ["The free electrons' plasma energy is 3.60 eV (4.3 along a, 3.1 along b and 3.3 along c). The plasmon is given for light polarised along a, where the crystal conducts best. That polarisation's ε₁ first rises through zero at 4.20 eV, but with an ε₂ of 3.2 that is too damped to count as a plasmon. With such a loss a zero counts only if its width is under a fifth of its energy, and this one's width is 2.47 eV. The lowest zero that is sharp, or has little loss, is the plasmon at 7.72 eV. By axis, the lowest plasmons are: 7.72 eV (a zero at 4.20 eV is too damped) along a, 7.97 eV (a zero at 4.30 eV is too damped) along b and 7.58 eV along c.", "Up to 8 eV, the mean ε₂ of the transitions between bands has a local peak of 4.1 at 4.7 eV. For light polarised along a, the ε₂ of the transitions between bands is already over 1 at 0.3 eV, the lowest energy that is looked at, so no onset is given. A clear window, in which it stays under 1 just above the plasmon, is looked for only where the plasmon lies under 5 eV.", "At 633 nm, depending on the polarisation, it reflects 67% along a, 65% along b and 70% along c, a contrast of 5 points.", "Between 0.5 and 5 eV, a small sphere of it in water absorbs with its most prominent peak at 3.65 eV, where its cross-section for each volume is 113 μm² per μm³ and ε is −2.8 + 3.0i for the polarisation that absorbs most. The sphere's plasmon needs ε₁ near −3.5 and a small ε₂.", "From 4.21 eV to 5.23 eV, ε₁ is negative for one polarisation and positive for another, and that is the widest of several such stretches. But to count as hyperbolic it has to be larger in size than ε₂ in both, and no such range is 0.05 eV wide. Within that stretch it comes nearest at 4.64 eV, where ε is 0.13 + 4.4i along a, 0.31 + 3.8i along b and −0.33 + 3.7i along c."]}, "run_times": {"this_property": ["r²SCAN single point with independent-particle optics (14 atoms, 288 k-points, 144-point k-mesh for the optics, 219 bands, k·p interpolation between the k-points): 2.4 min on 16 vCPUs (Intel Xeon)."]}}